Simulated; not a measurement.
{"material": "bilayer MgCu₃Cl₂(OH)₆", "family": "bilayers of layered halides, oxides and other crystals", "design": {"layer": "MgCu3Cl2(OH)6"}, "joint": "bilayer MgCu₃Cl₂(OH)₆", "method": "Two layers in vacuum, at 0 K, with their atoms and lattice relaxed in r²SCAN+rVV10 (PAW, 500 eV, and 700 eV for the lattice). They are also pressed up to 1.2 Å closer and relaxed again, and the lower minimum is kept. Stiffnesses are those between the layers' centres of mass, with each plane of atoms free to move as a whole, and that for shear is the mean of two directions. The parted layers keep the joint's lattice. Where a crystal has two unlike gaps that alternate, only one is calculated. Band gaps are found on a k-mesh, where any spin–orbit shift is r²SCAN's, and any shift to HSE06 is interpolated from a mesh that may be coarser. Energies and forces have no spin–orbit coupling or dipole correction. No other stacking, magnetic order or charge-density wave is sought.", "check_against_measurements": {"summary": "The gap was compared with those of 43 bulk crystals (Crystallography Open Database), 36 of them with halogens outermost. On the 40 that gave a value it was 0.02 Å too wide on average, and 0.11 Å off in a change between two of them, against 1.0 Å for predicting none. Only three had gaps under 2 Å, which came out about 0.16 Å too narrow, and without them the error is 0.09 Å against 0.46. All but one had at most 8 atoms in a layer's cell, as only half of the list does. The comparison leaves out hydroxides, which are unchecked, and five layers with pnictogens outermost that had been compared earlier, one of which was 1.1 Å wider than its bulk crystal. The stiffnesses were compared with 13 crystals' each, nearly all from a bulk crystal's elastic constants or vibrations, which needn't be a bilayer's. A change in the shear stiffness was off by a factor of 2.3, against 2.7 for predicting none, and one in the normal stiffness by a factor of 2.6, which is no better than predicting none. Without that same pnictogen the factors are 1.5 and 1.9. The work of separation is unchecked.", "properties": {"gap between the layers": {"bar": "met", "least_change_taken_as_resolved": "0.35 Å"}}, "failed": {"normal stiffness": "an error in a change of 0.96 in the logarithm, against a bar of 0.25 and 0.88 for predicting no change"}}, "start": "The layers began as they lie in a measured crystal, of space group 164 (the Crystallography Open Database's entry 2102738; Malcherek and Schlüter, Acta Crystallographica B, 2007). Their gap began at 1.57 Å. Once relaxed, they were pressed 1.2 Å closer and relaxed again, which led to the same energy, within 0.002 J/m².", "spins": "The spins began parallel. In one layer as it began, they lower the cell's energy by 1.35 eV. The cell's moment is 6.00 μB.", "k_mesh": [10, 10], "values": {"normal_stiffness_GPa_per_nm": 144.6, "breathing_mode_per_cm": 61.8, "breathing_mode_share_of_rigid_motion": 0.89, "shear_stiffness_GPa_per_nm": 48.4, "shear_modes_per_cm": [36.8, 36.8], "gap_between_outermost_nuclei_angstrom": 1.506, "nearest_atoms": "H–Cl", "nearest_distance_angstrom": 2.24, "work_of_separation_J_per_m2": 0.729, "rigid_pull_angstrom_and_J_per_m2": [[-0.36, 0.22], [-0.18, 0.0453], [0.0, 0.0], [0.18, 0.0309], [0.36, 0.1021], [0.54, 0.1904], [0.72, 0.2815], [0.9, 0.3675], [1.08, 0.4448]], "one_layer_as_it_lies_in_the_joint": {"method": "HSE06 without spin–orbit coupling", "band_gap_eV": 3.47}, "bilayer": {"method": "HSE06 without spin–orbit coupling", "band_gap_eV": 3.74}}, "structure_before_relaxing": {"lattice_angstrom": [[6.273, 0.0, 0.0], [-3.1365, 5.4326, 0.0], [0.0, 0.0, 25.92]], "symbols": ["Cu", "H", "O", "H", "Cu", "Cu", "O", "Cl", "O", "O", "H", "H", "Mg", "Cl", "H", "O", "H", "O", "Cu", "H", "O", "H", "Cu", "Cu", "O", "Cl", "O", "O", "H", "H", "Mg", "Cl", "H", "O", "H", "O"], "positions_angstrom": [[-1.568, 2.716, 10.086], [-1.226, 4.33, 11.713], [-1.481, 4.477, 10.982], [0.0, 2.206, 11.713], [1.568, 2.716, 10.086], [3.136, 0.0, 10.086], [0.0, 1.911, 10.982], [0.0, 3.622, 7.997], [4.618, 0.956, 9.191], [3.136, 3.521, 9.191], [3.136, 3.227, 8.46], [4.363, 1.103, 8.46], [0.0, 0.0, 10.086], [3.136, 1.811, 12.176], [1.91, 1.103, 8.46], [1.655, 0.956, 9.191], [1.226, 4.33, 11.713], [1.481, 4.477, 10.982], [-1.568, 2.716, 15.833], [-1.226, 4.33, 17.46], [-1.481, 4.477, 16.729], [0.0, 2.206, 17.46], [1.568, 2.716, 15.833], [3.136, 0.0, 15.833], [0.0, 1.911, 16.729], [0.0, 3.622, 13.744], [4.618, 0.956, 14.938], [3.136, 3.521, 14.938], [3.136, 3.227, 14.207], [4.363, 1.103, 14.207], [0.0, 0.0, 15.833], [3.136, 1.811, 17.923], [1.91, 1.103, 14.207], [1.655, 0.956, 14.938], [1.226, 4.33, 17.46], [1.481, 4.477, 16.729]], "layer": [0, 0, 0, 0, 0, 0, 0, 0, 0, 0, 0, 0, 0, 0, 0, 0, 0, 0, 1, 1, 1, 1, 1, 1, 1, 1, 1, 1, 1, 1, 1, 1, 1, 1, 1, 1]}, "structure": {"lattice_angstrom": [[6.1956, 0.0, 0.0], [-3.0978, 5.3656, 0.0], [0.0, 0.0, 25.92]], "symbols": ["Cu", "H", "O", "H", "Cu", "Cu", "O", "Cl", "O", "O", "H", "H", "Mg", "Cl", "H", "O", "H", "O", "Cu", "H", "O", "H", "Cu", "Cu", "O", "Cl", "O", "O", "H", "H", "Mg", "Cl", "H", "O", "H", "O"], "positions_angstrom": [[-1.519, 2.7, 10.079], [-1.213, 4.278, 11.967], [-1.461, 4.421, 11.035], [0.0, 2.176, 11.967], [1.519, 2.7, 10.079], [3.098, -0.035, 10.079], [0.0, 1.89, 11.035], [0.0, 3.577, 8.046], [4.585, 0.93, 9.214], [3.098, 3.506, 9.214], [3.098, 3.407, 8.256], [4.5, 0.979, 8.256], [0.0, 0.0, 10.192], [3.098, 1.789, 12.207], [1.696, 0.979, 8.256], [1.611, 0.93, 9.214], [1.213, 4.278, 11.967], [1.461, 4.421, 11.035], [-1.579, 2.665, 15.841], [-1.402, 4.387, 17.664], [-1.487, 4.436, 16.706], [0.0, 1.958, 17.664], [1.579, 2.665, 15.841], [3.098, 0.035, 15.841], [0.0, 1.86, 16.706], [0.0, 3.577, 13.713], [4.559, 0.945, 14.885], [3.098, 3.476, 14.885], [3.098, 3.19, 13.953], [4.311, 1.088, 13.953], [0.0, 0.0, 15.728], [3.098, 1.789, 17.874], [1.884, 1.088, 13.953], [1.636, 0.945, 14.885], [1.402, 4.387, 17.664], [1.487, 4.436, 16.706]], "layer": [0, 0, 0, 0, 0, 0, 0, 0, 0, 0, 0, 0, 0, 0, 0, 0, 0, 0, 1, 1, 1, 1, 1, 1, 1, 1, 1, 1, 1, 1, 1, 1, 1, 1, 1, 1]}, "run_times": ["r²SCAN+rVV10 single points, 2 runs (18 atoms): 24 to 29 s each on 16 vCPUs (AMD EPYC).", "r²SCAN+rVV10 relaxation of the lattice in the DFT code, 2 runs (36 atoms): 586 to 1,563 s each on 16 vCPUs (AMD EPYC, Intel Xeon).", "r²SCAN+rVV10 relaxation, 3 runs (18 to 36 atoms): 113 to 330 s each on 16 vCPUs (AMD EPYC, Intel Xeon).", "r²SCAN+rVV10 single points, 101 runs (36 atoms): 20 to 526 s each on 16 vCPUs (AMD EPYC, Intel Xeon).", "r²SCAN+rVV10 band edges, 4 runs (18 to 36 atoms): 32 to 102 s each on 16 vCPUs (AMD EPYC, Intel Xeon).", "HSE06 band edges, 2 runs (18 to 36 atoms): 659 to 1,659 s each on 16 vCPUs (AMD EPYC, Intel Xeon)."]}